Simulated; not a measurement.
{"formula": "Rb2CuCl4", "space_group": "Cmce", "property": "the elastic constants, and the bulk, shear and Young's moduli, in HSE06+D3", "method": {"name": "small strains in HSE06, starting from the crystal as relaxed in HSE06+D3", "program": "dft", "run_in": "HSE06+D3", "as_run": ["The DFT code strained the relaxed crystal in HSE06+D3. Its stresses aren't corrected for its coarse k-mesh, since we make no such correction for a magnetic insulator."], "in_general": "The crystal is relaxed in HSE06, with D3 dispersion if its ground state is in HSE06+D3 or has layers, chains or molecules, and strained slightly along each independent direction, in its magnetic order. Each cell's atoms are relaxed on a coarse k-mesh, and r²SCAN's change of stress on a fine one corrects for that, except in magnetic, correlated or nearly gapless insulators. The moduli are Hill's means at 0 K. The DFT code relaxes the crystal and each strained cell's atoms, and gives the stresses. Our own scripts combine them and fit the constants."}, "notes": ["The DFT code strained the relaxed crystal in HSE06+D3. Its stresses aren't corrected for its coarse k-mesh, since we make no such correction for a magnetic insulator."], "caution": "Some of these results are doubtful; see the notes after them.", "values": {"bulk_modulus_in_HSE06+D3_in_GPa": 21, "shear_modulus_in_HSE06+D3_in_GPa": 8, "Young's_modulus_in_HSE06+D3_in_GPa": 22}, "structure": {"cell": {"a": 15.424, "b": 7.063, "c": 7.063}, "sites": [["Rb", "8d", 0.3599, 0, 0], ["Cu", "4a", 0, 0, 0], ["Cl", "8d", 0.1525, 0, 0], ["Cl", "8f", 0, 0.2257, 0.2257]], "relaxed_in": "HSE06+D3", "starting_structure": "a measured one from the Crystallography Open Database"}, "notes_on_the_results": {"notes": ["Elastic constants in GPa (atoms relaxed under strains of about 1%, x along a and y in the plane of a and b): C₁₁ = 51.4, C₁₂ = 13.1, C₁₃ = 13.2, C₂₂ = 33.2, C₂₃ = 11.4, C₃₃ = 33.2, C₄₄ = 15.7, C₅₅ = 3.8, C₆₆ = 3.8.", "A polycrystal, by Hill's mean: bulk modulus 21.0 GPa, shear modulus 8.3 GPa, Young's modulus 22.1 GPa, Poisson's ratio 0.32. The crystal is so anisotropic that the mean is only a rough guide, since Reuss's and Voigt's bounds put the shear modulus between 6.7 and 10.0 GPa."]}, "run_times": {"this_calculation": ["HSE06+D3 relaxation in a fixed cell for the elastic constants, 7 runs (14 atoms, 3×3×3 k-mesh, spin-polarised): from 24 s (1 step) to 2.1 min (4 steps) on 16 vCPUs, summing to 7.0 min."]}}